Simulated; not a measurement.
{"material": "amorphous Sn₇₈Al₂₂ oxide", "nominal_atomic_percent": {"Al": 7.61, "O": 65.4, "Sn": 26.99}, "how_its_cells_were_made": "The learned potential PET-MAD-S 1.6 cooled 6 melts of about 103 atoms (starting temperature 3200 to 3600 K) at 70 to 78 K/ps, with its pressure corrected to DFT's, to 45% of their starting temperature, and then to 300 K in a few ps. VASP, in r²SCAN+rVV10 without spin, then relaxed each glass's atoms and volume at 0 K. Springs kept the hot anions from pairing. So fast a quench leaves more disorder than a real glass has, and the composition may really crystallise or unmix.", "cell": "Number 2 of 6. One cell's values scatter about the glass's.", "atoms_in_the_cell": {"Al": 8, "O": 66, "Sn": 27}, "structure": {"method": "A learned potential's quench, last relaxed in r²SCAN+rVV10 by our DFT code.", "cubic_cell_side_angstrom": 10.759, "positions_angstrom": {"Al": [[10.72, 4.7, 3.53], [6.21, 6.92, 7.06], [5.67, 4.35, 4.38], [5.92, 6.05, 9.92], [6.97, 8.86, 1.62], [2.16, 9.03, 8.08], [2.78, 3.48, 3.36], [5.36, 3.82, 1.52]], "O": [[9.15, 4.17, 9.99], [9.26, 10.55, 5.83], [1.7, 8.77, 4.15], [4.49, 9.66, 4.36], [10.0, 7.35, 8.94], [0.78, 0.41, 1.42], [3.61, 6.87, 5.59], [5.97, 3.86, 6.07], [7.25, 8.4, 3.76], [8.75, 2.21, 6.21], [8.78, 9.82, 8.45], [7.2, 4.0, 1.26], [8.79, 1.18, 3.66], [4.19, 10.43, 10.55], [6.69, 9.27, 10.66], [0.78, 5.17, 8.68], [3.41, 0.09, 2.12], [1.62, 10.03, 9.38], [0.91, 8.76, 6.93], [6.35, 4.36, 9.38], [2.08, 3.1, 1.77], [6.16, 6.04, 4.16], [0.98, 2.78, 10.21], [2.92, 2.03, 4.34], [5.0, 5.37, 0.7], [6.1, 10.45, 8.01], [5.0, 5.85, 7.77], [4.44, 4.13, 3.13], [4.64, 7.4, 10.08], [0.75, 2.39, 6.83], [7.58, 6.04, 6.37], [1.73, 4.74, 3.94], [9.7, 9.28, 3.56], [2.32, 5.64, 0.43], [9.46, 4.55, 7.35], [10.37, 6.68, 0.62], [8.53, 6.56, 2.5], [7.54, 6.58, 10.62], [6.73, 10.48, 2.35], [6.66, 1.29, 10.63], [2.05, 8.21, 0.74], [4.37, 2.73, 0.45], [5.87, 8.23, 5.97], [3.37, 4.09, 6.26], [1.21, 6.07, 6.22], [9.55, 7.6, 5.71], [8.76, 8.83, 0.99], [3.47, 6.89, 3.04], [2.29, 7.28, 8.61], [10.14, 4.3, 1.87], [3.37, 4.28, 8.86], [3.11, 0.16, 6.07], [9.04, 1.98, 1.0], [6.94, 2.38, 8.0], [4.18, 1.86, 7.71], [9.4, 5.0, 4.73], [0.26, 6.62, 3.37], [5.84, 2.19, 2.43], [0.85, 0.29, 4.71], [6.67, 0.31, 5.63], [6.68, 7.65, 8.58], [0.08, 2.82, 3.64], [3.91, 9.1, 7.8], [7.31, 3.67, 4.03], [5.42, 8.02, 2.0], [9.28, 1.78, 8.84]], "Sn": [[7.82, 2.44, 2.5], [5.24, 9.18, 9.32], [2.74, 2.18, 6.4], [3.82, 7.0, 1.1], [2.73, 10.65, 4.03], [7.72, 2.74, 9.89], [7.95, 0.6, 7.5], [5.16, 3.57, 7.93], [5.0, 10.11, 6.35], [5.07, 7.74, 4.07], [8.15, 6.66, 4.47], [0.01, 9.25, 5.31], [7.82, 10.29, 4.17], [1.04, 6.72, 10.04], [2.01, 6.73, 4.4], [8.02, 4.0, 6.02], [0.2, 2.33, 1.45], [5.25, 0.76, 1.16], [2.22, 10.24, 0.46], [10.28, 1.65, 5.13], [8.76, 5.33, 0.84], [8.32, 8.39, 9.7], [10.56, 3.32, 8.6], [2.98, 5.78, 7.32], [10.08, 7.92, 2.17], [10.29, 6.39, 7.2], [2.73, 3.73, 10.66]]}}, "density": {"method": "The volume that VASP's r²SCAN+rVV10 gave after the learned potential's quench.", "known_error": "It was 4% from the measured density (root mean square) in 45 oxide glasses and dense films.", "g_per_cm3": 5.97}, "thermal_conductivity": {"method": "Calculated by the harmonic theory of Allen and Feldman, in r²SCAN+rVV10 without spin, by our plane-wave PAW DFT code. That relaxed the cell's atoms again at its volume, to 0.003 eV/Å, and found its force constants by perturbation theory, at 500 eV and Γ. They were interpolated to 4×4×4 wavevectors, with the long-ranged forces of the Born charges. A mode's diffusivity sums its couplings to the others by the heat flux, and we gave that sum's delta function a Gaussian's standard deviation of 1.2 meV, which is four spacings of the lower half of the modes. The modes have Bose–Einstein statistics, and the structure is frozen at every temperature. Anharmonicity, the long free paths of sound waves, any electrons' heat and a film's interfaces are left out.", "known_error": "It usually reads low, and it failed its check on films. For about 55 bulk oxide glasses at room temperature, it gave a median 0.8 of the measured value, and 0.65 to 1.1 for eight in ten. About a quarter of those were measured as diffusivities, which we multiplied by our own heat capacities. For 19 oxide and nitride films the median was 0.8 too, but that range was 0.5 to 1.6, and it predicted the changes between one laboratory's films no better than assuming none. In–Zn and In–Ga–Zn oxides read 0.45 to 0.75, and no oxide of Hf or Zr could be checked. Other temperatures are nearly unchecked, and the cold values can be much lower still, as Si₃N₄'s was at 100 K.", "at_300_k_w_per_m_k": 0.84, "along_x_y_and_z_at_300_k_w_per_m_k": [0.833, 0.787, 0.899], "by_temperature_w_per_m_k": {"100 K": 0.433, "150 K": 0.592, "200 K": 0.704, "250 K": 0.783, "300 K": 0.84, "400 K": 0.91, "500 K": 0.949, "600 K": 0.973}}, "dielectric_response": {"method": "Perturbation theory in r²SCAN+rVV10 by our DFT code, on a shifted 2×2×2 mesh, with the ions' part from the harmonic modes at Γ. One soft mode can dominate that part in a cell.", "known_error": "These weren't themselves checked against measurements. In 356 oxide cells both constants were a median 2% above those of a method in VASP, whose static constant erred by about 25% against measured oxides. That one was 1.6 to 1.8 times too high for five of nine films with much La or Zr, and only 0.4 to 0.6 of the four highest measured constants, those of Nb₂O₅, SrTa₂O₆, LaLuO₃ and a bismuth borate.", "electronic_dielectric_constant": 4.01, "static_dielectric_constant": 15.1, "mean_born_charges_e": {"Al": 2.95, "O": -2.05, "Sn": 4.13}}, "run_times": ["r²SCAN+rVV10 relaxation, perturbation theory with a field and Allen–Feldman sums in our DFT code (101 atoms): 707 s on 16 vCPUs (AMD EPYC)."]}